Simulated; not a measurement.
{"material": "amorphous Hf₀.₈Si₀.₂O₂ on SiGe", "family": "amorphous insulators on silicon, germanium and other cubic channels", "design": {"channel": "SiGe", "host": "Hf", "guest": "Si", "share": 0.2, "nitrogen": 0}, "what": "one periodic stack of amorphous Hf₀.₈Si₀.₂O₂ and SiGe(001), with two interfaces", "formula": "Hf32Ge44O96Si52", "method": "A stack is periodic, with two abrupt interfaces on SiGe(001), and has no native oxide, interlayer, hydrogen or fixed charge. The insulator has just enough extra anions to take the electrons of the faces' cut bonds. The channel is an unstrained, ordered cell of eight atoms, and not a random alloy. The insulator was melted and quenched between the faces by the learned potential PET-MAD, with every mass set to 25 u, under restraints that keep the channel whole, its back bonds free of anions, the anions apart and the film unpolarised. Then r²SCAN relaxed it for up to about eight steps at one k-point, with the channel's inner planes held, and lined up the two sides by the potentials at their atoms. The insulator's edges are medians over 6 cells of the glass alone, which PET-MAD quenched and r²SCAN relaxed. They are from PBE0 with 1/ε∞ of exact exchange, in one snapshot of PET-MAD's zero-point and 300 K vibrations. The channel's edges are HSE06's at r²SCAN's lattice, with the valence edge raised as spin–orbit coupling raises r²SCAN's. The code is our DFT code, but for the channel's lattice and spin–orbit shift and the glass's ε∞, which are VASP's.", "check_against_measurements": {"summary": "This method failed its check, against internal photoemission from one group on 12 channels and photoemission from seven groups on silicon. Between channels, a change in the insulator's conduction edge over the channel's valence edge was 0.68 eV off (root mean square), where 0.5 was allowed and predicting no change gives 0.70. A change of insulator was 0.69 eV off for electrons, against 0.64, and 0.87 for holes, against 0.92. Without silica, both were about twice as far off as predicting no change. Against internal photoemission, the conduction edges of insulators other than silica lay 0.5 eV too low on silicon, on average, and 0.5 eV too high on germanium. Barriers for holes were 0.7 eV too high on average, and Al₂O₃'s and HfO₂'s on silicon 0.9 to 2.3 eV too high. Nine of the alloy channels weren't compared, SiGe among them. The channel's gap, which the barrier for electrons subtracts, is unchecked, as are the density, the permittivity and the bonds.", "properties": {}}, "caveats": ["The potential feels no long-range field, and it sets where the ions near the interface end up, and so the interface's dipole. Melting eight pairs again in r²SCAN moved their mean barriers by up to 0.7 eV, and the standard errors leave that out.", "A stack has a gap if r²SCAN gives it over 0.3 eV at its one k-point. The others are averaged in, and the mean is unsound if they are the majority.", "By our own rule, a cell is partly crystallised if its cations' strongest Bragg peak is over half a perfect crystal's. Glassy ones have 0.15 to 0.4 of it, and some lie between.", "The hybrid's gaps of these glasses can miss those of real films by about 2 eV either way. Silica's is 9.9 eV against a measured 8.9 (Afanas'ev and Stesmans, 2000)."], "this_stack": {"electron_barrier_ev": 2.399, "hole_barrier_ev": 3.319, "r2scan_gap_at_one_k_point_ev": 1.042}, "mean_of_all_stacks": {"electron_barrier_ev": 2.363, "hole_barrier_ev": 3.356, "percent_with_a_gap": 100.0}, "partly_crystallised": false, "strongest_bragg_peak_of_the_cations": 0.21, "mean_atom_of_the_channel_faces": {"bonds_to_insulator_anions": 2.0, "bonds_to_insulator_cations": 0.0, "bonds_along_the_face": 0.0, "share_with_under_four_bonds": 0.062}, "largest_force_left_ev_angstrom": 0.122, "quench_ps": 13.8, "structure_from_learned_potential": {"lattice_angstrom": [[11.106, 0.0, 0.0], [0.0, 11.106, 0.0], [0.0, 0.0, 31.478]], "sites_fractional": [["Si", 0.9714, 0.987, 0.4415], ["Ge", 0.2624, 0.2924, 0.4386], ["Si", 0.9916, 0.4663, 0.4419], ["Ge", 0.276, 0.7684, 0.4364], ["Si", 0.4609, 0.0176, 0.4543], ["Ge", 0.7718, 0.2556, 0.4533], ["Si", 0.4916, 0.4767, 0.4419], ["Ge", 0.7748, 0.7638, 0.4421], ["Si", 0.1224, 0.3845, 0.3917], ["Ge", 0.3706, 0.1332, 0.4002], ["Si", 0.1162, 0.8794, 0.3997], ["Ge", 0.3955, 0.6227, 0.3961], ["Si", 0.6339, 0.3675, 0.4008], ["Ge", 0.8765, 0.134, 0.3973], ["Si", 0.6398, 0.8729, 0.3959], ["Ge", 0.8811, 0.6115, 0.4005], ["Si", 0.005, 0.2492, 0.352], ["Ge", 0.2455, 0.0025, 0.355], ["Si", 0.0027, 0.7442, 0.3554], ["Ge", 0.2519, 0.5104, 0.3518], ["Si", 0.5069, 0.2487, 0.3554], ["Ge", 0.7531, 0.0069, 0.3522], ["Si", 0.5093, 0.7546, 0.3523], ["Ge", 0.7446, 0.5001, 0.3544], ["Si", 0.1223, 0.125, 0.3087], ["Ge", 0.3778, 0.375, 0.3087], ["Si", 0.1223, 0.625, 0.3087], ["Ge", 0.3778, 0.875, 0.3087], ["Si", 0.6223, 0.125, 0.3087], ["Ge", 0.8778, 0.375, 0.3087], ["Si", 0.6223, 0.625, 0.3087], ["Ge", 0.8778, 0.875, 0.3087], ["Si", 0.0027, 0.0, 0.2646], ["Ge", 0.2472, 0.25, 0.2646], ["Si", 0.0027, 0.5, 0.2646], ["Ge", 0.2472, 0.75, 0.2646], ["Si", 0.5027, 0.0, 0.2646], ["Ge", 0.7472, 0.25, 0.2646], ["Si", 0.5027, 0.5, 0.2646], ["Ge", 0.7472, 0.75, 0.2646], ["Si", 0.1223, 0.375, 0.2205], ["Ge", 0.3778, 0.125, 0.2205], ["Si", 0.1223, 0.875, 0.2205], ["Ge", 0.3778, 0.625, 0.2205], ["Si", 0.6223, 0.375, 0.2205], ["Ge", 0.8778, 0.125, 0.2205], ["Si", 0.6223, 0.875, 0.2205], ["Ge", 0.8778, 0.625, 0.2205], ["Si", 0.0027, 0.25, 0.1764], ["Ge", 0.2472, 0.0, 0.1764], ["Si", 0.0027, 0.75, 0.1764], ["Ge", 0.2472, 0.5, 0.1764], ["Si", 0.5027, 0.25, 0.1764], ["Ge", 0.7472, 0.0, 0.1764], ["Si", 0.5027, 0.75, 0.1764], ["Ge", 0.7472, 0.5, 0.1764], ["Si", 0.1223, 0.125, 0.1323], ["Ge", 0.3778, 0.375, 0.1323], ["Si", 0.1223, 0.625, 0.1323], ["Ge", 0.3778, 0.875, 0.1323], ["Si", 0.6223, 0.125, 0.1323], ["Ge", 0.8778, 0.375, 0.1323], ["Si", 0.6223, 0.625, 0.1323], ["Ge", 0.8778, 0.875, 0.1323], ["Si", 0.004, 0.9946, 0.0865], ["Ge", 0.2437, 0.2554, 0.0881], ["Si", 0.0074, 0.4975, 0.0872], ["Ge", 0.2454, 0.7518, 0.0852], ["Si", 0.5011, 0.9982, 0.0899], ["Ge", 0.751, 0.248, 0.0878], ["Si", 0.5036, 0.4981, 0.0896], ["Ge", 0.7491, 0.752, 0.0882], ["Si", 0.1217, 0.3734, 0.0393], ["Ge", 0.3736, 0.1231, 0.0491], ["Si", 0.1162, 0.8717, 0.0373], ["Ge", 0.3876, 0.6238, 0.045], ["Si", 0.6224, 0.3751, 0.0461], ["Ge", 0.8801, 0.1212, 0.0438], ["Si", 0.6189, 0.8757, 0.0456], ["Ge", 0.8826, 0.6252, 0.0458], ["Si", 0.0112, 0.2289, 0.998], ["Ge", 0.2304, 0.0298, 0.0004], ["Si", 0.0119, 0.7177, 0.9952], ["Ge", 0.2511, 0.5182, 0.9953], ["Si", 0.5131, 0.2314, 0.0084], ["Ge", 0.7279, 0.0153, 0.001], ["Si", 0.5323, 0.7249, 0.0031], ["Ge", 0.7393, 0.5156, 0.0031], ["O", 0.091, 0.9412, 0.6106], ["O", 0.5887, 0.0853, 0.7448], ["Hf", 0.9738, 0.9386, 0.6641], ["Hf", 0.8244, 0.3102, 0.9093], ["O", 0.1157, 0.7259, 0.8358], ["O", 0.2779, 0.9088, 0.5495], ["O", 0.577, 0.9558, 0.4333], ["O", 0.386, 0.3166, 0.687], ["Hf", 0.6041, 0.6507, 0.5304], ["O", 0.4334, 0.4431, 0.8738], ["O", 0.6292, 0.332, 0.8038], ["O", 0.9714, 0.6143, 0.8757], ["O", 0.42, 0.3952, 0.7635], ["O", 0.213, 0.8086, 0.9249], ["O", 0.1557, 0.305, 0.7029], ["O", 0.7297, 0.5681, 0.7186], ["O", 0.0863, 0.9919, 0.7079], ["O", 0.9848, 0.3392, 0.5608], ["O", 0.3135, 0.0155, 0.9543], ["O", 0.7483, 0.328, 0.621], ["Hf", 0.6116, 0.4494, 0.8575], ["O", 0.4536, 0.7734, 0.9648], ["Hf", 0.0403, 0.2145, 0.5172], ["O", 0.7718, 0.7946, 0.8745], ["Hf", 0.5779, 0.1511, 0.8023], ["O", 0.0573, 0.8154, 0.5186], ["O", 0.337, 0.0802, 0.7154], ["O", 0.7169, 0.7362, 0.4929], ["O", 0.4628, 0.7841, 0.803], ["O", 0.4774, 0.789, 0.54], ["O", 0.9105, 0.3795, 0.7185], ["O", 0.6371, 0.3467, 0.9099], ["Si", 0.1551, 0.2778, 0.6523], ["Si", 0.3247, 0.5256, 0.8869], ["O", 0.1864, 0.4804, 0.8753], ["O", 0.7674, 0.9417, 0.9543], ["O", 0.6191, 0.3718, 0.6986], ["O", 0.2791, 0.7189, 0.495], ["O", 0.1655, 0.7653, 0.687], ["O", 0.11, 0.5598, 0.6535], ["O", 0.627, 0.9205, 0.6588], ["O", 0.3742, 0.8979, 0.4693], ["O", 0.5046, 0.3885, 0.6248], ["O", 0.5532, 0.1691, 0.6577], ["Hf", 0.5727, 0.4697, 0.7556], ["Hf", 0.2637, 0.0395, 0.5966], ["O", 0.3794, 0.3926, 0.4568], ["O", 0.2231, 0.5219, 0.73], ["Hf", 0.3106, 0.2661, 0.7412], ["O", 0.1185, 0.1382, 0.9842], ["O", 0.3248, 0.6633, 0.8687], ["Hf", 0.8856, 0.2139, 0.6053], ["O", 0.8917, 0.6984, 0.7994], ["O", 0.4804, 0.6333, 0.7357], ["Hf", 0.2371, 0.9358, 0.7305], ["Si", 0.3543, 0.8323, 0.518], ["O", 0.2614, 0.7616, 0.7595], ["Hf", 0.5458, 0.1913, 0.9193], ["O", 0.2902, 0.5489, 0.9384], ["O", 0.5967, 0.0255, 0.5677], ["Hf", 0.6278, 0.3994, 0.5768], ["O", 0.5425, 0.8396, 0.8813], ["Hf", 0.1121, 0.6524, 0.5227], ["O", 0.2024, 0.1475, 0.6421], ["O", 0.017, 0.0514, 0.4847], ["O", 0.6577, 0.7338, 0.5908], ["O", 0.806, 0.4923, 0.9521], ["Hf", 0.0683, 0.4404, 0.7409], ["Hf", 0.823, 0.7176, 0.7411], ["O", 0.4434, 0.8584, 0.7212], ["Hf", 0.2793, 0.7962, 0.8213], ["O", 0.7943, 0.4675, 0.871], ["O", 0.4916, 0.0907, 0.4962], ["Hf", 0.8382, 0.689, 0.5953], ["O", 0.9568, 0.7476, 0.6459], ["O", 0.3895, 0.1462, 0.5696], ["Hf", 0.3912, 0.8848, 0.9215], ["Hf", 0.5579, 0.8888, 0.604], ["O", 0.8872, 0.0831, 0.6458], ["Hf", 0.1015, 0.3472, 0.8426], ["O", 0.9224, 0.3522, 0.4648], ["O", 0.8729, 0.8561, 0.5792], ["O", 0.393, 0.1666, 0.7885], ["O", 0.9766, 0.6083, 0.5631], ["O", 0.5368, 0.0117, 0.9271], ["O", 0.5502, 0.5522, 0.4798], ["Hf", 0.0039, 0.9538, 0.5541], ["O", 0.731, 0.1476, 0.9052], ["O", 0.7299, 0.5372, 0.5568], ["Si", 0.0015, 0.6377, 0.8249], ["O", 0.9841, 0.6229, 0.7195], ["O", 0.8754, 0.5301, 0.6328], ["Hf", 0.7937, 0.4381, 0.6793], ["O", 0.6409, 0.6376, 0.9865], ["O", 0.1317, 0.1116, 0.5555], ["O", 0.4885, 0.5226, 0.5628], ["O", 0.1817, 0.2699, 0.4855], ["O", 0.2178, 0.3754, 0.6193], ["O", 0.013, 0.31, 0.6394], ["Si", 0.5135, 0.7693, 0.7542], ["Hf", 0.8082, 0.6237, 0.9055], ["Si", 0.5166, 0.1311, 0.546], ["O", 0.8704, 0.8575, 0.7106], ["O", 0.6092, 0.5723, 0.8071], ["O", 0.5933, 0.2563, 0.5438], ["O", 0.0352, 0.5074, 0.8029], ["O", 0.6612, 0.0229, 0.8344], ["O", 0.9608, 0.7208, 0.9461], ["Hf", 0.5118, 0.0233, 0.6918], ["O", 0.1947, 0.208, 0.8618], ["Hf", 0.6889, 0.9599, 0.8953], ["O", 0.0666, 0.5505, 0.4748], ["Si", 0.5174, 0.3042, 0.6675], ["O", 0.6259, 0.1472, 0.9893], ["Hf", 0.3078, 0.6528, 0.7065], ["Si", 0.051, 0.6746, 0.6763], ["Hf", 0.0479, 0.4725, 0.6011], ["O", 0.3244, 0.9315, 0.863], ["O", 0.6572, 0.7809, 0.7653], ["O", 0.4678, 0.166, 0.8628], ["O", 0.447, 0.2745, 0.9652], ["Hf", 0.1319, 0.667, 0.9127], ["O", 0.9511, 0.2904, 0.8661], ["O", 0.6304, 0.616, 0.8863], ["O", 0.8976, 0.1156, 0.5531], ["Hf", 0.3511, 0.4995, 0.6043], ["O", 0.2315, 0.9719, 0.7929], ["O", 0.1565, 0.3169, 0.7812], ["O", 0.8752, 0.8847, 0.4548], ["Hf", 0.3075, 0.0969, 0.8381], ["O", 0.3713, 0.6155, 0.6483], ["O", 0.9316, 0.2798, 0.9596], ["O", 0.2041, 0.5552, 0.5683], ["O", 0.1241, 0.6221, 0.9822], ["Hf", 0.6237, 0.742, 0.839], ["O", 0.4017, 0.9504, 0.6306]]}, "structure_after_r2scan": {"lattice_angstrom": [[11.106, 0.0, 0.0], [0.0, 11.106, 0.0], [0.0, 0.0, 31.478]], "sites_fractional": [["Si", 0.9686, 0.9815, 0.4404], ["Ge", 0.2593, 0.2894, 0.4381], ["Si", 0.9913, 0.4654, 0.4396], ["Ge", 0.2712, 0.7622, 0.4346], ["Si", 0.4567, 0.0136, 0.4525], ["Ge", 0.7704, 0.2574, 0.4541], ["Si", 0.4876, 0.4739, 0.4402], ["Ge", 0.769, 0.7618, 0.4415], ["Si", 0.122, 0.3805, 0.3911], ["Ge", 0.367, 0.1319, 0.3996], ["Si", 0.1134, 0.8753, 0.3991], ["Ge", 0.3927, 0.6196, 0.3948], ["Si", 0.6326, 0.3648, 0.4009], ["Ge", 0.8744, 0.1316, 0.3979], ["Si", 0.6375, 0.8697, 0.3952], ["Ge", 0.8769, 0.6105, 0.4003], ["Si", 0.0016, 0.2462, 0.3518], ["Ge", 0.2442, 0.9996, 0.3544], ["Si", 0.9996, 0.7419, 0.3546], ["Ge", 0.2495, 0.5071, 0.3508], ["Si", 0.5056, 0.2485, 0.3551], ["Ge", 0.7516, 0.0044, 0.352], ["Si", 0.5072, 0.7537, 0.3518], ["Ge", 0.7417, 0.4973, 0.3538], ["Si", 0.1223, 0.125, 0.3087], ["Ge", 0.3778, 0.375, 0.3087], ["Si", 0.1223, 0.625, 0.3087], ["Ge", 0.3778, 0.875, 0.3087], ["Si", 0.6223, 0.125, 0.3087], ["Ge", 0.8778, 0.375, 0.3087], ["Si", 0.6223, 0.625, 0.3087], ["Ge", 0.8778, 0.875, 0.3087], ["Si", 0.0027, 0.0, 0.2646], ["Ge", 0.2472, 0.25, 0.2646], ["Si", 0.0027, 0.5, 0.2646], ["Ge", 0.2472, 0.75, 0.2646], ["Si", 0.5027, 0.0, 0.2646], ["Ge", 0.7472, 0.25, 0.2646], ["Si", 0.5027, 0.5, 0.2646], ["Ge", 0.7472, 0.75, 0.2646], ["Si", 0.1223, 0.375, 0.2205], ["Ge", 0.3778, 0.125, 0.2205], ["Si", 0.1223, 0.875, 0.2205], ["Ge", 0.3778, 0.625, 0.2205], ["Si", 0.6223, 0.375, 0.2205], ["Ge", 0.8778, 0.125, 0.2205], ["Si", 0.6223, 0.875, 0.2205], ["Ge", 0.8778, 0.625, 0.2205], ["Si", 0.0027, 0.25, 0.1764], ["Ge", 0.2472, 0.0, 0.1764], ["Si", 0.0027, 0.75, 0.1764], ["Ge", 0.2472, 0.5, 0.1764], ["Si", 0.5027, 0.25, 0.1764], ["Ge", 0.7472, 0.0, 0.1764], ["Si", 0.5027, 0.75, 0.1764], ["Ge", 0.7472, 0.5, 0.1764], ["Si", 0.1223, 0.125, 0.1323], ["Ge", 0.3778, 0.375, 0.1323], ["Si", 0.1223, 0.625, 0.1323], ["Ge", 0.3778, 0.875, 0.1323], ["Si", 0.6223, 0.125, 0.1323], ["Ge", 0.8778, 0.375, 0.1323], ["Si", 0.6223, 0.625, 0.1323], ["Ge", 0.8778, 0.875, 0.1323], ["Si", 0.0017, 0.9981, 0.0866], ["Ge", 0.2435, 0.2556, 0.0883], ["Si", 0.0053, 0.4992, 0.0876], ["Ge", 0.2437, 0.7531, 0.0851], ["Si", 0.4985, 0.9998, 0.0898], ["Ge", 0.7498, 0.25, 0.0878], ["Si", 0.5018, 0.4998, 0.0893], ["Ge", 0.7454, 0.7548, 0.0888], ["Si", 0.1183, 0.3727, 0.0399], ["Ge", 0.3727, 0.1249, 0.048], ["Si", 0.1156, 0.8772, 0.0371], ["Ge", 0.3861, 0.6262, 0.0441], ["Si", 0.6226, 0.3782, 0.0454], ["Ge", 0.8787, 0.1249, 0.0431], ["Si", 0.6164, 0.8782, 0.0451], ["Ge", 0.8772, 0.6264, 0.047], ["Si", 0.0121, 0.2309, 0.9974], ["Ge", 0.2309, 0.0331, 0.9984], ["Si", 0.0069, 0.7226, 0.9986], ["Ge", 0.2442, 0.5176, 0.9978], ["Si", 0.5136, 0.2345, 0.0082], ["Ge", 0.7268, 0.0169, 0.0013], ["Si", 0.529, 0.729, 0.0021], ["Ge", 0.7371, 0.5205, 0.0024], ["O", 0.088, 0.9295, 0.6085], ["O", 0.5993, 0.1004, 0.7461], ["Hf", 0.9745, 0.9271, 0.663], ["Hf", 0.8238, 0.3116, 0.9092], ["O", 0.1008, 0.7309, 0.8143], ["O", 0.2645, 0.9087, 0.5443], ["O", 0.5747, 0.9543, 0.4319], ["O", 0.3769, 0.3192, 0.6856], ["Hf", 0.5957, 0.6479, 0.5291], ["O", 0.437, 0.4657, 0.8748], ["O", 0.6269, 0.3385, 0.805], ["O", 0.9888, 0.6278, 0.8743], ["O", 0.4201, 0.3931, 0.762], ["O", 0.2143, 0.8149, 0.9291], ["O", 0.1505, 0.2998, 0.7005], ["O", 0.7253, 0.5646, 0.7175], ["O", 0.094, 0.9795, 0.7045], ["O", 0.976, 0.3324, 0.5596], ["O", 0.3161, 0.0241, 0.9521], ["O", 0.7415, 0.3197, 0.6195], ["Hf", 0.6143, 0.4596, 0.8584], ["O", 0.4522, 0.7737, 0.9625], ["Hf", 0.0347, 0.2089, 0.5158], ["O", 0.7761, 0.803, 0.8739], ["Hf", 0.5734, 0.1608, 0.8038], ["O", 0.0464, 0.8078, 0.5165], ["O", 0.3441, 0.0829, 0.714], ["O", 0.7123, 0.7326, 0.4926], ["O", 0.4563, 0.7723, 0.8037], ["O", 0.4679, 0.7861, 0.5379], ["O", 0.9019, 0.3715, 0.716], ["O", 0.6366, 0.3479, 0.9078], ["Si", 0.15, 0.269, 0.6503], ["Si", 0.3074, 0.5132, 0.8864], ["O", 0.1949, 0.4306, 0.8727], ["O", 0.7663, 0.9428, 0.9545], ["O", 0.6097, 0.3721, 0.6974], ["O", 0.271, 0.7146, 0.4929], ["O", 0.1603, 0.7441, 0.6839], ["O", 0.0895, 0.5335, 0.6576], ["O", 0.623, 0.924, 0.6584], ["O", 0.3701, 0.8918, 0.4661], ["O", 0.4993, 0.3843, 0.6229], ["O", 0.5454, 0.1691, 0.6572], ["Hf", 0.5717, 0.4703, 0.7558], ["Hf", 0.2577, 0.0303, 0.5951], ["O", 0.3766, 0.3892, 0.4561], ["O", 0.2205, 0.5113, 0.7322], ["Hf", 0.3057, 0.2664, 0.7406], ["O", 0.1176, 0.1396, 0.9823], ["O", 0.2742, 0.65, 0.8687], ["Hf", 0.8783, 0.203, 0.6041], ["O", 0.8692, 0.6786, 0.8013], ["O", 0.478, 0.633, 0.7335], ["Hf", 0.2481, 0.9342, 0.7275], ["Si", 0.3461, 0.8294, 0.5153], ["O", 0.2728, 0.7605, 0.7535], ["Hf", 0.5452, 0.193, 0.9194], ["O", 0.269, 0.5397, 0.9382], ["O", 0.5901, 0.0227, 0.5674], ["Hf", 0.6222, 0.394, 0.5751], ["O", 0.5429, 0.8427, 0.8792], ["Hf", 0.1041, 0.6474, 0.5221], ["O", 0.2002, 0.1392, 0.641], ["O", 0.0139, 0.0455, 0.4838], ["O", 0.6492, 0.7303, 0.5901], ["O", 0.8049, 0.4993, 0.9513], ["Hf", 0.0603, 0.4336, 0.7381], ["Hf", 0.8167, 0.7114, 0.7413], ["O", 0.4519, 0.8689, 0.7236], ["Hf", 0.2686, 0.7902, 0.8169], ["O", 0.801, 0.4742, 0.8711], ["O", 0.4852, 0.0824, 0.4955], ["Hf", 0.83, 0.6814, 0.5936], ["O", 0.9523, 0.7351, 0.6444], ["O", 0.3813, 0.1403, 0.5682], ["Hf", 0.3942, 0.8905, 0.9203], ["Hf", 0.5529, 0.8862, 0.6042], ["O", 0.8872, 0.0711, 0.6441], ["Hf", 0.0906, 0.3272, 0.8387], ["O", 0.9227, 0.3526, 0.4632], ["O", 0.8687, 0.8486, 0.5784], ["O", 0.3894, 0.1655, 0.7884], ["O", 0.9683, 0.6001, 0.5616], ["O", 0.538, 0.0126, 0.9264], ["O", 0.5446, 0.5513, 0.4781], ["Hf", 0.9981, 0.9476, 0.5525], ["O", 0.7312, 0.1494, 0.9068], ["O", 0.722, 0.5342, 0.5557], ["Si", 0.9967, 0.632, 0.8211], ["O", 0.9766, 0.6174, 0.721], ["O", 0.8628, 0.524, 0.6313], ["Hf", 0.7844, 0.4314, 0.6778], ["O", 0.6379, 0.6414, 0.9862], ["O", 0.1224, 0.1073, 0.5556], ["O", 0.4814, 0.5163, 0.5605], ["O", 0.1773, 0.2641, 0.4849], ["O", 0.2105, 0.367, 0.6168], ["O", 0.0076, 0.2968, 0.637], ["Si", 0.5078, 0.7662, 0.7547], ["Hf", 0.8178, 0.63, 0.9043], ["Si", 0.5089, 0.126, 0.545], ["O", 0.8702, 0.8481, 0.7098], ["O", 0.6057, 0.5756, 0.8066], ["O", 0.5837, 0.2523, 0.5422], ["O", 0.0264, 0.4963, 0.8021], ["O", 0.6566, 0.0332, 0.8353], ["O", 0.9582, 0.7234, 0.9488], ["Hf", 0.5231, 0.0296, 0.6959], ["O", 0.1715, 0.1768, 0.8545], ["Hf", 0.6916, 0.9636, 0.8952], ["O", 0.0668, 0.5482, 0.473], ["Si", 0.5085, 0.3044, 0.6665], ["O", 0.624, 0.1481, 0.9888], ["Hf", 0.3017, 0.638, 0.7052], ["Si", 0.0414, 0.6603, 0.6761], ["Hf", 0.0394, 0.4636, 0.5997], ["O", 0.3156, 0.9179, 0.8619], ["O", 0.6522, 0.7812, 0.7654], ["O", 0.4577, 0.1668, 0.8642], ["O", 0.4484, 0.2779, 0.9648], ["Hf", 0.1336, 0.6744, 0.9193], ["O", 0.9374, 0.2813, 0.8636], ["O", 0.6399, 0.6242, 0.8858], ["O", 0.8903, 0.1074, 0.5516], ["Hf", 0.3442, 0.4903, 0.6017], ["O", 0.2374, 0.9652, 0.7895], ["O", 0.1479, 0.3072, 0.7776], ["O", 0.868, 0.8841, 0.4538], ["Hf", 0.3056, 0.086, 0.8371], ["O", 0.3625, 0.6025, 0.6464], ["O", 0.9344, 0.2843, 0.9587], ["O", 0.1944, 0.552, 0.5688], ["O", 0.1221, 0.6287, 0.9865], ["Hf", 0.6289, 0.7462, 0.8377], ["O", 0.3899, 0.9317, 0.6257]]}, "definitions": "The barrier for holes is the channel's valence edge less the insulator's, and that for electrons is the insulator's conduction edge less the channel's. By our own rule, the glass's valence edge passes over one filled level for every 20 anions, which in oxides usually puts it 0.2 to 0.7 eV under the highest, and with nitrogen can put it further. Its conduction edge passes over up to as many empty levels that are spread over fewer than ten atoms.", "run_times": ["r²SCAN and HSE06 on the channel's crystal in our DFT code (8 atoms): 40 s on 16 vCPUs (AMD EPYC).", "melt, quench and vibrations of the glass with PET-MAD, 6 runs (105 atoms): 2,193 to 2,435 s each on 4 vCPUs (AMD EPYC).", "r²SCAN relaxation of the glass in our DFT code, 6 runs (105 atoms): 224 to 977 s each on 16 vCPUs (AMD EPYC, Intel Xeon).", "levels of the glass in our DFT code, once with HSE06 and twice with dielectric-dependent PBE0, 6 runs (105 atoms): 405 to 776 s each on 16 vCPUs (AMD EPYC, Intel Xeon).", "melt and quench of the insulator on the channel with PET-MAD, 10 runs (224 atoms): 517 to 1,326 s each on 16 vCPUs (AMD EPYC, Intel Xeon).", "r²SCAN relaxation of the stack in our DFT code, 10 runs (224 atoms): 191 to 578 s each on 16 vCPUs (AMD EPYC, Intel Xeon)."]}